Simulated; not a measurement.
{"formula": "La4CuO7", "space_group": "C2/m", "property": "vacancy", "of": {"defect": "Cu vacancy", "charge": 0}, "method": {"name": "r²SCAN supercell, relaxed in a fixed cell", "program": "dft", "known_error": "In 25 pure metals the vacancy's energy was 0.3 eV from the measured one on average and up to 1.1 eV off, and five vacancies other than O's in compounds with a gap were 0.2 to 1.1 eV too low; no alloy or metallic compound was checked, and of magnetic compounds only two oxides, whose O vacancies were 0.3 and 0.9 eV too high."}, "notes": ["Only the neutral defect was calculated, though in a crystal with a gap a charged one may cost less.", "The remaining notes are on the crystal's structure and ground state.", "r²SCAN can choose the wrong magnetic order, or give one to a crystal that really has none."], "caution": "The crystal's structure or ground state is in some doubt; see the notes after the results.", "values": {"formation_energy_with_its_atom_put_in_its_element_eV": null, "element_as": null, "change_of_net_moment_muB": null}, "structure": {"cell": {"a": 13.37, "b": 4.047, "c": 9.219, "beta": 133.11}, "sites": [["La", "4i", 0.2551, 0, 0.8482], ["La", "4i", 0.4177, 0, 0.6185], ["Cu", "2a", 0, 0, 0], ["O", "2b", 0, 0.5, 0], ["O", "4i", 0.0823, 0, 0.894], ["O", "4i", 0.2046, 0, 0.5559], ["O", "4i", 0.3669, 0, 0.2987]], "relaxed_in": "r²SCAN", "starting_structure": "a calculated one, made by putting other elements into a structure from the Materials Project or the Crystallography Open Database and relaxing it with the learned potential PET-OMat"}, "ground_state": {"method": "r²SCAN", "program": "dft", "energy_above_hull_meV_per_atom": 0, "magnetic_order": "antiferromagnetic"}, "notes_on_the_results": {"notes": ["Its energy isn't settled. It changes the moments of atoms over 5.4 Å away by up to 0.4 μB, so the supercell has left the crystal's magnetic state. In a supercell of 96 atoms that repeats every 10.6 Å, the calculation gave 1.77 eV for the vacancy, against fcc Cu (space group Fm-3m). A lone vacancy's energy in this crystal may be very different, so nothing here counts as a value. A learned potential (PET-OMat) gave DFT its first guess. Two further starting structures for DFT had a new bond between two of the vacancy's anions. Those gave no clearly lower form.", "The remaining notes are on the crystal's structure and ground state.", "Without a U, the gap in r²SCAN of a compound with moments on an open d shell can be several times too narrow."]}, "run_times": {"this_property": ["The learned potential PET-OMat, relaxations of a supercell with a vacancy (95 atoms, 1 defect position): 1.8 min on 16 vCPUs (AMD EPYC).", "r²SCAN relaxation in a fixed cell, 6 runs (4 k-points, spin-polarised): from 75 s (96 atoms, 5 steps) to 4.8 min (95 atoms, 19 steps) on 16 vCPUs (AMD EPYC), summing to 15 min.", "r²SCAN single point, 7 runs: from 14 s (24 atoms, 48 k-points, spin-polarised) to 2.4 min (95 atoms, 4 k-points, spin-polarised) on 16 vCPUs (AMD EPYC), summing to 8.2 min.", "r²SCAN single point (24 atoms, 16 k-points, spin-polarised): 22 s on 4 vCPUs (AMD EPYC).", "Together these used 6.8 vCPU-hours.", "Its runs, timed or not, include those on the perfect crystal, but not any shared ones behind its element's energy."]}}